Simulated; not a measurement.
{"formula": "LiCaInN2", "space_group": "P2_1/c", "property": "refractive index and optical absorption", "method": {"name": "r²SCAN by independent particles, moved to HSE06's gap, without excitons, local fields, phonons or spin–orbit coupling", "program": "dft", "known_error": "In our tests on 54 crystals with direct gaps over 1.2 eV, it missed the refractive index measured below the gap by 3% on average, while Abbe numbers were about a quarter too high, and absorption near the edge was often only half the measured."}, "notes": ["The onsets share the error of HSE06's gap. In our tests on 150 semiconductors to which it gave 1 to 4 eV, HSE06 missed the measured gap by 0.3 eV on average, and was up to about 1 eV too narrow in ionic ones.", "The remaining notes are on the crystal's structure and ground state.", "The gap in r²SCAN is typically 20 to 30% too narrow, by our tests."], "caution": "Some of these results are doubtful; see the notes after them.", "values": {"refractive_index_at_long_wavelengths": 2.42, "electronic_permittivity": 5.84, "refractive_index_at_589_nm": 2.73, "refractive_index_at_589_nm_by_polarisation": {"along b": 2.65, "nearly perpendicular to the ab plane": 2.68, "at 8° from a": 2.87}, "birefringence_at_long_wavelengths": 0.146, "birefringence_at_589_nm": 0.217, "abbe_number": null, "onset_of_direct_absorption_at_1_per_μm_eV": 2.12, "onset_above_band_gap_eV": 0.06, "onset_of_direct_absorption_at_10_per_μm_eV": 2.97, "direct_absorption_at_589_nm_per_μm": 0.7, "efficiency_of_an_ideal_solar_cell_0.5_μm_thick_by_direct_absorption_percent": 19.8}, "structure": {"cell": {"a": 6.116, "b": 7.158, "c": 6.159, "beta": 90.2}, "sites": [["Li", "4e", 0.1632, 0.1027, 0.414], ["Ca", "4e", 0.4756, 0.1298, 0.748], ["In", "4e", 0.1249, 0.6459, 0.4087], ["N", "4e", 0.2366, 0.1201, 0.0783], ["N", "4e", 0.2678, 0.6242, 0.0844]], "relaxed_in": "r²SCAN", "starting_structure": "a calculated one from the Open Quantum Materials Database"}, "ground_state": {"method": "r²SCAN", "program": "dft", "energy_above_hull_meV_per_atom": 1, "magnetic_order": "none"}, "notes_on_the_results": {"notes": ["Every transition is moved up by 0.63 eV, which makes the least direct gap 2.06 eV, as in HSE06. That is also its band gap.", "The transition across r²SCAN's least direct gap, at Γ, is allowed: its Kane energy 2|p|²/m is 1.75 eV, as a mean over polarisations. Another strong transition lies only 0.07 eV higher, and isn't counted.", "The polarisations' onsets lie close together: their spread, from where one reaches 1 per μm to where all do, is 0.07 eV.", "Up to 9 eV, the mean ε₂, smoothed by 0.1 eV, has a peak of 8.0 at 5.9 eV.", "Light of 589 nm lies above the direct gap, so the index there is the real part of a complex one, which we haven't tested and which can change fast with the wavelength. The mean index rises by 0.1040 from 656 to 486 nm, for an Abbe number of 16.7, which doesn't count, since the crystal absorbs at or near those wavelengths.", "Sunlight (AM1.5G) offers 13.2 mA/cm² above the band gap of 2.06 eV, of which a film 500 nm thick on a mirror, with no reflection at its front, absorbs 12.2. With only the radiative loss of a perfect absorber with that gap, a film's efficiency would be 19.8%."]}, "run_times": {"this_property": ["HSE06 single point with band energies (20 atoms, 60 k-points, bands at 1 k-point): 43 s on 16 vCPUs (Intel Xeon).", "r²SCAN single point with independent-particle optics (20 atoms, 72 k-points, 36-point k-mesh for the optics, 151 bands, k·p interpolation between the k-points): 2.4 min on 4 vCPUs (Intel Xeon).", "r²SCAN single point with independent-particle optics (20 atoms, 72 k-points, 1 k-point for the optics, 46 empty bands): 47 s on 4 vCPUs (Intel Xeon).", "Together these used 24 vCPU-minutes."]}}